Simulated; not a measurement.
{"formula": "CaIrGaSn", "space_group": "Amm2", "property": "orbital make-up of the electronic states", "method": {"name": "r²SCAN, with Löwdin's projections of the states", "program": "our DFT code", "known_error": "In our tests on 61 crystals, our DFT code and VASP agreed within 0.05 eV on a centre and 1 point on a share nine times in ten, but another choice of orbitals often changes a share by 10 to 60% of itself, and typically moves a centre by 0.1 eV, or by 0.3 for an early metal's d and 0.7 for a metal's p."}, "notes": ["Our DFT code projects the states on free atoms' orbitals, made orthogonal by Löwdin's method, and our own script averages over energy, so counts and shares are approximate.", "A shell's centre is the mean energy of the middle 80% of its filled states, over all its element's atoms, and its marks are the means around their 10% and 90% points. Its count includes its share of the bonds, so a formally empty shell has one too.", "Energies are from the Fermi level, and states are counted down to −12 eV, or −17 for Ga 4s, Ga 4p, Sn 5s and Sn 5p. A shell may have gaps between its marks, so its centre is a mean and needn't be a level. Weight in a distant band can pull a mark far out, and the centre too.", "Densities of states are of both spins, and are converged to about 5%, except beside narrow peaks and in dips. Those at the Fermi level are averaged over about 0.1 eV, so beside a steep edge they take in its tail.", "The rest of the states lies in shells that aren't named, such as most elements' outer s, or in no orbital, as between the atoms. Most metals' empty p shells aren't projected on, so their neighbours' counts and shares take in part of that weight.", "The empty d shell of Ca is projected on for the shares, and not for the counts.", "The d shell of Ca is wide enough to take in part of the neighbours' states, so its weight at the Fermi level can be too high.", "These states are calculated without spin–orbit coupling, which would split Ir 5d and Sn 5p."], "values": {"filled_shells": {"Ir 5d": {"electrons_per_atom": 8.3, "centre_eV": -2.6, "lower_mark_eV": -4.6, "upper_mark_eV": -1.1}, "Ga 4s": {"electrons_per_atom": 1.3, "centre_eV": -6.46, "lower_mark_eV": -9.1, "upper_mark_eV": -2.2}, "Ga 4p": {"electrons_per_atom": 2.3, "centre_eV": -3.09, "lower_mark_eV": -7.4, "upper_mark_eV": -0.5}, "Sn 5s": {"electrons_per_atom": 1.4, "centre_eV": -7.68, "lower_mark_eV": -10.0, "upper_mark_eV": -2.6}, "Sn 5p": {"electrons_per_atom": 2.9, "centre_eV": -3.22, "lower_mark_eV": -6.8, "upper_mark_eV": -0.6}}, "states_at_the_fermi_level_per_eV_per_atom": 0.38, "mean_states_per_eV_per_atom_in_ranges_from_the_fermi_level": {"−1.5 to 0 eV": 0.54, "−0.3 to 0 eV": 0.42, "0 to 0.3 eV": 0.4, "0 to 1.5 eV": 0.31}, "shares_at_the_fermi_level_percent": {"Ir 5d": 26, "Sn 5p": 24, "Ga 4p": 21, "Ca 3d": 17, "Ga 4s": 2, "Sn 5s": 2, "the rest": 8}, "states_at_the_fermi_level_per_eV_per_atom_of_its_element": {"Ca 3d": 0.26, "Ir 5d": 0.4, "Ga 4s": 0.037, "Ga 4p": 0.32, "Sn 5s": 0.03, "Sn 5p": 0.37}}, "structure": {"cell": {"a": 7.374, "b": 4.241, "c": 10.636}, "sites": [["Ca", "2a", 0, 0, 0], ["Ca", "2b", 0.5, 0, 0.1306], ["Ir", "2a", 0, 0, 0.2685], ["Ir", "2b", 0.5, 0, 0.8418], ["Ga", "4c", 0.1925, 0, 0.7184], ["Sn", "4c", 0.2954, 0, 0.4146]], "relaxed_in": "r²SCAN", "starting_structure": "a calculated one from the Open Quantum Materials Database"}, "ground_state": {"method": "r²SCAN", "program": "our DFT code", "energy_above_hull_meV_per_atom": 24, "magnetic_order": "none"}, "notes_on_the_results": {"notes": ["Within 1.5 eV of the Fermi level the density of states, per eV and atom and averaged over about 0.1 eV, is highest (0.68) at the lower end of that range. Within 1.5 eV of the Fermi level it is lowest (0.22) at +1.15 eV."]}, "run_times": {"this_property": ["Our DFT code, r²SCAN single point with density of states, 2 runs (8 atoms, 405 k-points, 2,601-point k-mesh for the density of states): 32 to 39 s each on 16 vCPUs (AMD EPYC).", "Of these, the runs added for the analysis of the shells (methods run: r²SCAN) used 8.5 vCPU-minutes.", "Of these, the runs added for the analysis of the Fermi level (methods run: r²SCAN) used 10 vCPU-minutes.", "A calculation may also rest on runs that weren't added for it."]}}